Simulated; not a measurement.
{"property": "adsorption energy", "adsorbate": "EtOH", "adsorbate_name": "ethanol", "adsorbate_formula": "C2H6O", "surface": "bare Cu(100)", "series": ["Adsorption of water and the alcohols, ROH, on bare Cu(100), changing the group R", "Adsorption of ethyl compounds, EtX, on bare Cu(100), changing the head group X", "Adsorption of EtOH on bare Cu, changing the face"], "definition": "The energy of the slab with one adsorbate, less those of the relaxed clean slab and the free adsorbate, so that a negative one means binding. It has no zero-point, thermal or spin–orbit term.", "method": "Plane-wave PAW DFT, with a dipole correction and Gaussian smearing of 0.2 eV, extrapolated to none. r²SCAN+rVV10 relaxed the slabs at a cutoff of 570 eV with a shifted 2×2 mesh, and their energies are single points with a shifted 4×4 mesh. rev-vdW-DF2 and vdW-DF2 each relaxed the lowest structure and its references again, with no search of its own (so a looser form may be lower in it) and with the slab scaled to its own lattice, at 510 eV (570 for vdW-DF2). The free adsorbate is in a box, at Γ with 0.01 eV of smearing, relaxed from a conformer that the learned potential OrbMol chose. The DFT code's cutoffs are the middle of a smooth edge, and its single points have its search for lower electronic states. The slab's runs have no spin.", "slab": "The slab was cut from the bulk crystal, with 4 atomic layers. The lowest 2 are held at the bulk's places. Its cell has 64 Cu, and one adsorbate on one side, which is 0.99 per nm².", "search": "The learned potential PET-MAD with D3 and another learned potential proposed poses from 240 starts and 48 further moves. DFT took a few steps in 10 trials, and went on to relax 4. The search was for the whole molecule, and didn't look for its reactions, whose products may lie much lower. Starts were put in contact, so a barrier may lie between the gas and a structure here.", "known_errors": "Against 16 measured energies of NH₃ and small organic molecules on Cu, Ag, Au and Pt, r²SCAN+rVV10 failed our check. It missed them by 0.22 eV on average (31% of their mean), always binding too strongly, and changes between like cases by 0.22 eV (42%). The other methods' errors in the energies were 11% in rev-vdW-DF2, 34% in vdW-DF2 and 55% in RPBE (4 cases). Against the RPA on its own structures, on Cu, Ru, Mo and TiN, r²SCAN+rVV10 bound molecules more strongly by 0.42 eV on average (44%, in 38 cases), and atoms and radicals by 0.45 eV (12%, in 17). rev-vdW-DF2 did so by 21% and 13%. In 70 random cases, two searches that were at least as thorough as this one differed by over 0.05 eV in five (by up to 1.2 eV, or about 50%), and in a sixth only one of them found a minimum with the molecule whole. So a lower structure is missed in a few per cent or more. In 25 cases, 1.3 to 2 times the area moved the energy by 0.02 eV on average (1%), and 0.19 at most. On ten metallic faces two more held layers moved CO's and O's energies by 0.06 eV on average (2%), and by 0.13 at most.", "adsorption_energy_eV": {"r²SCAN+rVV10": -0.73, "rev-vdW-DF2": -0.55, "vdW-DF2": -0.44}, "agreement": "The 3 functionals agree on the sign. They span 0.29 eV, or 40% of r²SCAN+rVV10's value.", "log10_of_the_desorption_rate_per_s": {"about": "Only an estimate, which takes the binding energy for the barrier. Its prefactor of 1e16 per second is assumed, and could be off by two or three powers of ten. Each 0.1 eV of error in the energy is about another, and r²SCAN+rVV10 mostly binds too strongly, so the true rate is probably higher, and may lie outside the range. A reaction may come first.", "150 °C": {"r²SCAN+rVV10": 7, "range_over_the_functionals": [7, 11]}, "300 °C": {"r²SCAN+rVV10": 10, "range_over_the_functionals": [10, 12]}}, "in_r²SCAN+rVV10": {"geometry": {"about": "A bond here is a distance within 0.4 Å of the sum of two covalent radii, or 0.3 Å with H.", "binding": "Its O is bonded to 1 Cu of the surface.", "bonds_to_the_surface": {"adsorbate O (which had bonds to 1 C and 1 H) to surface Cu": {"ang": [2.16], "bond_index_ICOBI": [0.12]}}, "height_of_its_lowest_O_over_the_outermost_Cu_ang": 2.24, "its_most_changed_bonds_free_and_adsorbed_ang": {"C–O": [[1.426, 1.45]]}, "angles_free_and_adsorbed_deg": {"at its bonded O": [[108.3], [108.6]]}, "largest_move_in_the_slab_but_for_H_ang": {"Cu": 0.11}, "shortest_distance_to_its_periodic_images_ang": 6.56}, "parts_of_the_energy_eV": {"straining_the_slab": 0.04, "straining_the_adsorbate": 0.02, "joining_the_two_in_those_shapes": -0.79}, "rVV10's_term_within_the_whole_eV": -0.27, "bader_charges_e": {"net_on_the_adsorbate's_atoms": -0.01, "at_its_closest_bonds_before_and_after": {"adsorbate O (which had bonds to 1 C and 1 H)": [-1.11, -1.13], "surface Cu": [-0.02, 0.17]}}, "dipole_of_the_free_adsorbate_debye": 1.54, "work_function_clean_and_covered_eV": [4.66, 3.9], "d_band_centre_of_the_clean_site_from_the_fermi_level_eV": {"Cu": -2.5}, "structure": {"about": "In Å, from the slab's nearest atom, with z along the outward normal.", "cell_ang": [[10.07, 0.0, 0.0], [0.0, 10.07, 0.0], [0.0, 0.0, 26.0]], "adsorbate": ["C 1.90 -0.03 3.17", "C 0.70 -0.91 2.96", "O -0.25 -0.20 2.13", "H 1.62 0.91 3.64", "H 2.38 0.19 2.21", "H 2.63 -0.54 3.79", "H 0.97 -1.85 2.46", "H 0.21 -1.15 3.91", "H -1.09 -0.68 2.14"], "nearest_atoms_of_the_slab": ["Cu 0.00 0.00 0.00", "Cu 2.54 -0.01 -0.12", "Cu -2.57 -0.01 -0.13", "Cu -0.02 -2.56 -0.13", "Cu 2.50 -2.53 -0.12", "Cu -2.53 -2.52 -0.11", "Cu 2.50 2.51 -0.12", "Cu 5.03 -0.01 -0.12", "Cu -0.01 2.54 -0.11", "Cu -1.26 -1.26 -1.83"]}}, "as_the_other_functionals_relaxed_it": {"rev-vdW-DF2": {"lattice_longer_by_percent": 1.3, "bond_from_its_O_to_Cu_ang": 2.2}, "vdW-DF2": {"lattice_longer_by_percent": 5.4, "bond_from_its_O_to_Cu_ang": 2.33}}, "orbital_levels_from_the_vacuum_eV": {"about": "An empty level within 1.2 eV of the vacuum is left out.", "r²SCAN+rVV10": {"free_adsorbate": {"highest_filled": -6.51}}}, "runs_below": "They are those on the slab with its adsorbate, and any that ran out of memory. The references' had like inputs, and are left out with their warnings. The first steps were stopped after six on purpose, which the DFT code can call a failure.", "run_times": ["relaxations with a learned potential, and not DFT (73 atoms): 10 s on one shared H100.", "search for poses with the learned potential PET-MAD-S 1.6.0 and D3 (73 atoms): 1,211 s on 16 vCPUs (AMD EPYC).", "r²SCAN+rVV10 first steps from several poses in the DFT code, 3 runs (73 atoms): 583 to 1,173 s each on 8 vCPUs (AMD EPYC).", "r²SCAN+rVV10 relaxation, 4 runs (73 atoms): 86 to 589 s each on 8 vCPUs (AMD EPYC).", "r²SCAN+rVV10 single point, 5 runs (73 atoms): 284 to 583 s each on 16 vCPUs (AMD EPYC).", "rev-vdW-DF2 relaxation (73 atoms): 391 s on 8 vCPUs (AMD EPYC).", "rev-vdW-DF2 single point (73 atoms): 72 s on 16 vCPUs (AMD EPYC).", "vdW-DF2 relaxation (73 atoms): 588 s on 8 vCPUs (AMD EPYC).", "vdW-DF2 single point (73 atoms): 156 s on 16 vCPUs (AMD EPYC)."]}